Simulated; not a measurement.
{"formula": "BaIn2Sn", "space_group": "P2_1/m", "property": "Bader charges", "method": {"name": "r²SCAN, with Bader's analysis of the density", "program": "our DFT code", "known_error": "In our tests on over 100 crystals, our DFT code's and VASP's mean charges of an element differed by 0.01 e in the median, and by about 0.3 e at most, in perchlorates, where our DFT code's match a calculation with all the electrons."}, "notes": ["Sites are numbered by element in the order of the structure's list, and are given only where an element's atoms differ by 0.05 e or more.", "A Bader charge is not an oxidation state: in a salt it's usually smaller, and in an alloy it also counts how the atoms share the space.", "Our own script averages the atoms' charges, and gives any maximum of the density on a bond between two like atoms of a non-metal or metalloid to those atoms.", "Electrons between the atoms, as in an electride, count as an atom's unless the density has a maximum there.", "The values leave out spin–orbit coupling."], "values": {"mean_charges_e": {"Ba": 1.26, "In": -0.31, "Sn": -0.64}, "charges_of_unlike_sites_e": {"In1": -0.53, "In2": -0.1}, "mean_basin_volumes_Å3": {"Ba": 31.1, "In": 33.1, "Sn": 35.1}}, "structure": {"cell": {"a": 5.368, "b": 4.927, "c": 10.312, "beta": 103.97}, "sites": [["Ba", "2e", 0.1018, 0.25, 0.215], ["In", "2e", 0.5469, 0.25, 0.9422], ["In", "2e", 0.7476, 0.25, 0.5103], ["Sn", "2e", 0.3207, 0.25, 0.6578]], "relaxed_in": "r²SCAN", "starting_structure": "a calculated one from the Alexandria database"}, "ground_state": {"method": "r²SCAN", "program": "our DFT code", "energy_above_hull_meV_per_atom": 55, "magnetic_order": "none"}, "run_times": {"this_property": ["Our DFT code, r²SCAN single point with Bader charges (8 atoms, 324 k-points): 14 s on 16 vCPUs (AMD EPYC)."]}}